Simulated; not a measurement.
{"molecule": "In(iPr-fmd)2", "what": "The cross section and rate for the ionisation of bis(N,N'-diisopropylformamidinato)indium by electrons, with its polarisability, in the gas", "formula": "C14H30InN4", "ligands": {"iPr-fmd": "N,N'-diisopropylformamidinato"}, "about": "Each species is calculated as one molecule in vacuum, in its lowest form found. Molecules are chosen to fill series, and some have never been made.", "series": ["The ions of M(iPr-fmd)2, in the gas", "The ions of InX2, in the gas", "The ions of In(iPr-fmd)ₙ, in the gas"], "method": {"structure": "The lowest form found of the neutral, a doublet, from starts that the learned potential OrbMol-v2 proposed. It was relaxed in ωB97X-D3(BJ), in PySCF.", "cross_section": "The binary-encounter-Bethe (BEB) model of Kim and Rudd (Phys. Rev. A 50, 3954), a formula with no fitted constant, on the binding and kinetic energies of Hartree–Fock orbitals from PySCF 2.15.1. Those are in def2-TZVP. The level with the largest share (99%) of the orbital that ωB97X-D3(BJ)'s ion lacks is moved to ωB97M-V's vertical ionisation energy, as is any that lies above that, and the others keep Hartree–Fock's energies, which are often too deep. The rates depend strongly on those levels, so they're rougher than the peak. It's the total over all the ions that a collision gives, but leaves out excitation followed by autoionisation. Orbitals of like energies are listed together. Atoms beyond Ne have that basis uncontracted, and SBKJC core potentials, after Huo and Kim (Chem. Phys. Lett. 319, 576). Ionisation from those cores is left out.", "on_G₀W₀'s_levels": "The same sum, on ωB97X-D3(BJ)'s orbitals in that basis, with their binding energies from PySCF's G₀W₀ (density-fitted, by analytic continuation), and with no level moved. Each estimates a band of the photoelectron spectrum, without spin–orbit coupling, though beyond about 20 eV a real band often breaks up into satellites. Levels that DFT puts deeper than 40 eV only keep DFT's energies, and are marked so. A level's make-up is Löwdin's, in the free atoms' orbitals. Each spin has levels of its own, which only roughly stand for the ion's multiplets.", "dipole_and_polarisability": "ωB97M-V without its VV10 term, in PySCF, with all electrons in x2c-TZVPPall and diffuse functions. The polarisability is the electronic part alone, from the dipole in small static fields."}, "checks_against_measurements": ["On 13 measured peak cross sections of main-group molecules (etchants, CO2 and halides of Si, Ga, Ge and Sn), BEB on Hartree–Fock's levels is off by a mean of 1.54 Å² (20.6%), and it misses the limits that were set beforehand (20% in values, 50% in their differences, and 85% of those with the right sign). Its mean signed error is -9.8%, and its largest is 3.71 Å². Its differences between related molecules are 38% off, and 10 of the 11 that are clearly not zero have the right sign. On those 13, BEB on G₀W₀'s levels is off by 22.7%, and misses the limits too. On 7 more (alcohols, oxides of nitrogen and C2H2), which are too few to judge, the two are off by 12.5% and 20.6%, or 16.1% and 19.5% with a rough value for SiMe4.", "The rates, and the cross sections away from the peak, aren't checked.", "On 240 measured photoelectron bands up to 20 eV, of 50 small closed-shell molecules with no metal (matched in order), G₀W₀ is off by a mean of 0.24 eV (1.6%) and at most 1.0 eV, which passes the limit of 3% that was set beforehand. On 58 measured first bands of closed shells, many with heavy atoms, G₀W₀ is off by a mean of 0.15 eV (1.3%) and at most 0.5 eV, which passes the limit of 3% that was set beforehand. Radicals' aren't checked.", "On 16 measured polarisabilities (of hydrides, halides, three metallocenes and OsO4), ωB97M-V is off by a mean of 0.31 Å³ (3.6%), which passes the limit of 6% that was set beforehand, as do its trends. It had no case like this one, so this counts as unchecked."], "vertical_ionisation_energy_eV": {"ωB97M-V": 6.32, "PBE0-D3(BJ)": 6.22, "r²SCAN-D4": 6.24, "B2GP-PLYP-D3(BJ)": 6.22}, "Hartree–Fock_orbitals_[binding_eV,kinetic_eV,electrons]": [[7.1, 26.6, 1, "moved to the ionisation energy"], [8.5, 46.6, 4], [10.8, 44.8, 2], [11.1, 44.3, 2], [11.4, 40.2, 1], [11.7, 38.9, 1], [12.4, 36.4, 4], [12.7, 31.8, 2], [13.0, 34.7, 9], [13.3, 33.3, 2], [13.7, 31.5, 5], [14.1, 34.0, 3], [14.3, 32.2, 1], [14.4, 29.1, 10], [14.5, 27.0, 2], [15.4, 29.1, 4], [16.0, 29.0, 8], [16.3, 27.3, 4], [18.0, 32.2, 8], [20.7, 35.0, 2], [20.8, 39.1, 4], [21.1, 32.5, 2], [22.6, 41.4, 4], [25.1, 35.0, 8], [26.8, 84.1, 4], [26.9, 120.7, 6], [27.4, 76.5, 3], [27.6, 81.4, 1], [28.6, 39.8, 4], [31.7, 47.7, 4], [34.3, 49.3, 4], [96.5, 89.6, 6], [143.7, 59.7, 2], [305.7, 435.9, 28], [422.4, 601.8, 8]], "BEB_cross_section_Å²": {"8 eV": 0.378, "10 eV": 1.23, "12 eV": 2.38, "15 eV": 6.03, "20 eV": 15.8, "30 eV": 30.7, "50 eV": 43.9, "70 eV": 47.1, "100 eV": 46.2, "200 eV": 37.2, "500 eV": 22.1, "1000 eV": 13.4}, "its_peak": {"eV": 77, "Å²": 47.2}, "BEB_rate_coefficient_for_Maxwellian_electrons_m³_per_s": {"kT = 2 eV": {"value": 1.7e-15, "with_the_methods'_highest_and_lowest_ionisation_energies": [1.7e-15, 1.8e-15]}, "kT = 3 eV": {"value": 1e-14, "with_the_methods'_highest_and_lowest_ionisation_energies": [1e-14, 1.1e-14]}, "kT = 5 eV": {"value": 6.1e-14, "with_the_methods'_highest_and_lowest_ionisation_energies": [6.1e-14, 6.1e-14]}, "kT = 10 eV": {"value": 3.1e-13, "with_the_methods'_highest_and_lowest_ionisation_energies": [3.1e-13, 3.1e-13]}}, "on_G₀W₀'s_levels": {"G₀W₀_levels_[binding_eV,kinetic_eV,electrons,make-up]": [[6.5, 30.7, 1, "34% In 5p, 33% In 5s"], [7.6, 48.9, 4, "84% N 2p"], [9.5, 49.3, 1, "57% N 2p"], [9.6, 43.8, 1, "57% N 2p"], [9.8, 46.4, 2, "54% N 2p"], [10.2, 41.4, 1, "47% N 2p, 20% C 2p"], [10.5, 40.6, 1, "44% N 2p, 22% C 2p"], [11.4, 36.8, 4, "68% C 2p"], [11.9, 33.4, 4, "54% C 2p, 32% H 1s"], [12.0, 37.3, 4, "57% C 2p, 25% H 1s"], [12.2, 33.5, 5, "56% C 2p, 28% H 1s"], [12.6, 32.9, 6, "45% C 2p, 28% H 1s"], [13.0, 34.6, 3, "43% C 2p, 31% H 1s"], [13.4, 30.4, 8, "56% C 2p, 35% H 1s"], [13.6, 27.4, 4, "58% C 2p, 38% H 1s"], [14.2, 30.0, 5, "65% C 2p, 21% H 1s"], [14.6, 30.0, 5, "61% C 2p"], [15.1, 28.2, 6, "65% C 2p, 26% H 1s"], [16.3, 32.4, 8, "56% C 2p"], [18.3, 35.1, 3, "40% C 2p, 23% H 1s"], [18.5, 33.0, 1, "36% C 2p, 20% H 1s"], [18.5, 40.4, 4, "30% C 2p, 28% H 1s"], [19.9, 42.7, 4, "31% C 2s, 23% N 2p"], [22.1, 36.0, 8, "48% C 2s, 33% H 1s"], [23.0, 114.6, 10, "91% In 4d"], [23.5, 52.0, 3, "35% C 2s"], [23.6, 55.5, 1, "34% C 2s"], [24.7, 39.8, 4, "56% C 2s"], [26.6, 47.8, 4, "35% N 2s, 28% C 2s"], [28.7, 50.0, 4, "41% N 2s, 32% C 2s"], [84.1, 89.8, 6, "100% In 4p", "DFT's"], [127.2, 60.5, 2, "99% In 4s", "DFT's"], [279.7, 435.5, 28, "99% C 1s", "DFT's"], [391.3, 601.3, 8, "100% N 1s", "DFT's"]], "BEB_cross_section_Å²": {"8 eV": 0.406, "10 eV": 1.61, "12 eV": 3.36, "15 eV": 9.08, "20 eV": 20.9, "30 eV": 38.1, "50 eV": 52.1, "70 eV": 54.9, "100 eV": 53.3, "200 eV": 42.3, "500 eV": 24.9, "1000 eV": 15.1}, "its_peak": {"eV": 73, "Å²": 55.0}, "BEB_rate_coefficient_for_Maxwellian_electrons_m³_per_s": {"kT = 2 eV": 2.3e-15, "kT = 3 eV": 1.4e-14, "kT = 5 eV": 8e-14, "kT = 10 eV": 3.9e-13}, "agreement": "Its first level, at 6.54 eV, is 3% above ωB97M-V's vertical ionisation energy. Its peak is 16% above that on Hartree–Fock's levels, and its rate at kT = 3 eV is 37% above theirs."}, "in_ωB97M-V": {"dipole_moment_D": 1.33, "mean_polarisability_Å³": 37.4}, "atoms_in_ωB97X-D3(BJ)_Å": "In 0.000 0.000 0.000; C -1.188 3.999 -0.236; C 0.242 3.642 0.181; C 1.231 3.911 -0.952; N 0.319 2.249 0.587; C 0.255 1.900 1.849; N 0.090 0.621 2.120; C 0.189 0.080 3.463; C -1.077 -0.708 3.800; C 1.444 -0.787 3.589; H -1.264 5.053 -0.549; H -1.891 3.831 0.596; H -1.505 3.363 -1.079; H 0.519 4.281 1.043; H 1.192 4.965 -1.271; H 2.260 3.679 -0.639; H 0.987 3.281 -1.823; H 0.337 2.646 2.662; H 0.273 0.924 4.176; H -1.204 -1.535 3.085; H -1.966 -0.063 3.739; H -1.024 -1.136 4.814; H 1.527 -1.230 4.595; H 2.348 -0.190 3.394; H 1.408 -1.601 2.847; C 3.835 0.803 0.463; C 3.394 -0.070 -0.714; C 3.390 0.714 -2.027; N 2.072 -0.615 -0.461; C 1.858 -1.895 -0.228; N 0.658 -2.246 0.162; C 0.249 -3.640 0.195; C -0.524 -4.001 -1.077; C -0.586 -3.911 1.445; H 3.882 0.210 1.389; H 4.827 1.250 0.282; H 3.105 1.614 0.617; H 4.108 -0.912 -0.813; H 3.104 0.064 -2.868; H 2.663 1.538 -1.969; H 4.382 1.145 -2.238; H 2.668 -2.638 -0.358; H 1.156 -4.277 0.239; H 0.095 -3.832 -1.972; H -0.843 -5.056 -1.068; H -1.422 -3.368 -1.164; H -1.493 -3.283 1.436; H -0.901 -4.965 1.492; H -0.017 -3.676 2.357", "run_times": ["ωB97X-D3(BJ) relaxations of a neutral species, with its vibrations, and its single points in four functionals and with spin–orbit coupling, and its ions at that structure, its Hartree–Fock orbitals and its dipole in small fields, in PySCF (49 atoms): 11,749 s on 32 vCPUs (AMD EPYC).", "ωB97X-D3(BJ) single points of a neutral and its cation, with the neutral's Hartree–Fock orbitals and G0W0 levels, in PySCF (49 atoms): 6,198 s on 60 vCPUs (AMD EPYC)."]}